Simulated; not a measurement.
{"formula": "As2Se2S", "space_group": "C2/m", "property": "refractive index and optical absorption", "method": {"name": "r²SCAN+rVV10 by independent particles, moved to HSE06's gap, without excitons, local fields, phonons or spin–orbit coupling", "program": "dft", "known_error": "In our tests on 54 crystals with direct gaps over 1.2 eV, it missed the refractive index measured below the gap by 3% on average, while Abbe numbers were about a quarter too high, and absorption near the edge was often only half the measured."}, "notes": ["Local fields would lower the index and the absorption most for light polarised perpendicular to its chains.", "The onsets share the error of HSE06's gap. In our tests on 150 semiconductors to which it gave 1 to 4 eV, HSE06 missed the measured gap by 0.3 eV on average, and was up to about 1 eV too narrow in ionic ones."], "caution": "Some of these results are doubtful; see the notes after them.", "values": {"refractive_index_at_long_wavelengths": 3.9, "electronic_permittivity": 15.2, "refractive_index_at_589_nm": 5.21, "refractive_index_at_589_nm_by_polarisation": {"at 37° from a": 4.46, "at 19° from c": 5.2, "along b": 5.89}, "birefringence_at_long_wavelengths": 0.697, "birefringence_at_589_nm": 1.438, "abbe_number": null, "onset_of_direct_absorption_at_1_per_μm_eV": 1.34, "onset_above_band_gap_eV": 0.15, "onset_of_direct_absorption_at_10_per_μm_eV": 1.94, "direct_absorption_at_589_nm_per_μm": 19, "efficiency_of_an_ideal_solar_cell_0.5_μm_thick_by_direct_absorption_percent": 28.9}, "measured": ["Measured on As40S20Se40 (amorphous): refractive index 2.7 (at 1550 nm)."], "structure": {"cell": {"a": 20.328, "b": 3.684, "c": 6.697, "beta": 108.7}, "sites": [["As", "4i", 0.1452, 0, 0.3189], ["As", "4i", 0.3272, 0, 0.1258], ["Se", "4i", 0.0879, 0, 0.9375], ["Se", "4i", 0.4243, 0, 0.597], ["S", "4i", 0.2545, 0, 0.7811]], "relaxed_in": "r²SCAN+rVV10", "starting_structure": "a calculated one from the Alexandria database"}, "ground_state": {"method": "r²SCAN+rVV10", "program": "dft", "energy_above_hull_meV_per_atom": 39, "magnetic_order": "none"}, "notes_on_the_results": {"notes": ["Every transition is moved up by 0.34 eV, which makes the least direct gap 1.20 eV, as in HSE06. That is also its band gap.", "The transition across r²SCAN+rVV10's least direct gap, at Γ, is weak: its Kane energy 2|p|²/m is 0.73 eV, as a mean over polarisations. The first transition at that point whose mean Kane energy is 1 eV or more lies 0.80 eV higher.", "Some polarisation reaches 1 per μm at 1.24 eV, and at 1.64 eV all of them do, a spread of 0.41 eV. The first polarisation lies at 10° from a and the last at 40° from c, 78° apart.", "Up to 8 eV, the mean ε₂, smoothed, has a peak of 29 at 3.5 eV.", "Light of 589 nm lies above the direct gap, so the index there is the real part of a complex one, which we haven't tested and which can change fast with the wavelength. The mean index rises by 0.4176 from 656 to 486 nm, for an Abbe number of 10.1, which doesn't count, since the crystal absorbs at or near those wavelengths.", "Sunlight (AM1.5G) offers 40.2 mA/cm² above the band gap of 1.20 eV, of which a film 500 nm thick on a mirror, with no reflection at its front, absorbs 35.0. With only the radiative loss of a perfect absorber with that gap, a film's efficiency would be 28.9%.", "The remaining notes are on the crystal's structure and ground state.", "The crystal's relaxation moved far from the starting structure.", "Another structure of this formula, one from our own calculations in space group P1, whose strongest bonds, judged by their lengths, form layers, lies 38 meV per atom below the crystal.", "At its size, the gap in r²SCAN+rVV10 is typically 20 to 40% too narrow, by our tests, and can be under half the real one."]}, "run_times": {"this_property": ["HSE06 single point with band energies (10 atoms, 80 k-points, bands at 8 k-points): 41 s on 16 vCPUs (AMD EPYC).", "r²SCAN+rVV10 single point with independent-particle optics (10 atoms, 160 k-points, 45 empty bands): 14 min on 4 vCPUs (AMD EPYC).", "r²SCAN+rVV10 single point with independent-particle optics (10 atoms, 160 k-points, 1 k-point for the optics, 16 empty bands): 13 s on 16 vCPUs (AMD EPYC).", "Together these used 70 vCPU-minutes."]}}